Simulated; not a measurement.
{"formula": "Pd14CuAs", "space_group": "Amm2", "property": "relaxed structure and formation energy", "method": {"name": "r²SCAN", "program": "dft", "known_error": "On alloys and other crystals with few anions or none in our tests, it missed measured formation enthalpies by 0.05 eV per atom and volumes by 1.5% on average. Its competing phases and elements may have used any of our builds. Put on one zero, their energies agreed within 0.13 meV per atom in nine of ten, but about one magnetic run in fifty ended in another state."}, "notes": ["A learned potential took the relaxation's first steps, and DFT finished it. No distortion of lower symmetry was looked for, except any that an order of spins or orbitals brings, so the crystal may be unstable against one.", "The hull is built from a list of measured and predicted phases of these elements, in the same method. Most of those were relaxed by a learned potential and then loosely by DFT, which in a few left the potential's cell as it was.", "In our tests the cohesive energies of 22 transition metals missed by 0.4 eV per atom on average, and a compound carries its elements' errors in proportion.", "The states at the Fermi level are averaged over about 0.1 eV.", "A label such as Pd1 counts that element's sites, in the structure's order.", "The formation energy is relative to fcc Pd (ferromagnetic in r²SCAN, unlike the real metal; the moments lower that metal by about 10 meV per Pd atom), fcc Cu and black As (not its usual form).", "Our list of phases has no other structure of this formula, so none was compared."], "structure": {"cell": {"a": 8.952, "b": 5.727, "c": 9.24}, "sites": [["Pd", "2a", 0, 0, 0], ["Pd", "2a", 0, 0, 0.4946], ["Pd", "4c", 0.2436, 0, 0.6803], ["Pd", "4c", 0.248, 0, 0.1899], ["Pd", "4d", 0, 0.2485, 0.7505], ["Pd", "4e", 0.5, 0.2466, 0.6506], ["Pd", "8f", 0.268, 0.2431, 0.9346], ["Cu", "2b", 0.5, 0, 0.3917], ["As", "2b", 0.5, 0, 0.8846]], "relaxed_in": "r²SCAN", "before_relaxation": {"source": "a calculated one from the Alexandria database", "space_group": "Amm2", "cell": {"a": 9.082, "b": 5.715, "c": 9.438}, "sites": [["Pd", "2a", 0, 0, 0], ["Pd", "2a", 0, 0, 0.4953], ["Pd", "4c", 0.2439, 0, 0.6756], ["Pd", "4c", 0.2486, 0, 0.1831], ["Pd", "4d", 0, 0.2492, 0.7508], ["Pd", "4e", 0.5, 0.2466, 0.6359], ["Pd", "8f", 0.2666, 0.2449, 0.9288], ["Cu", "2b", 0.5, 0, 0.3759], ["As", "2b", 0.5, 0, 0.872]]}}, "values": {"formation_energy_eV_per_atom": -0.067, "energy_above_hull_meV_per_atom": 51, "cohesive_energy_eV_per_atom": 4.08, "band_gap_eV": 0.0, "states_at_fermi_level_per_eV_per_atom": 1.16, "unenhanced_sommerfeld_coefficient_mJ_per_K2_per_mol_of_atoms": 2.74, "density_g_per_cm3": 11.41, "volume_Å3_per_atom": 14.81, "magnetic_order": "none", "dimensions_of_bonding": 3, "is_polar": true, "nearest_neighbours_Å": {"Pd–As": 2.54, "Pd–Cu": 2.58, "Pd–Pd": 2.68}, "neighbours": {"Pd1 and Pd2": "12 Pd at 2.68 to 2.87 Å [anticuboctahedron]", "Pd3": "11 Pd at 2.68 to 2.87 Å and 1 As at 2.97 Å", "Pd4": "11 Pd at 2.70 to 2.87 Å and 1 Cu at 2.93 Å [cuboctahedron]", "Pd5": "12 Pd at 2.68 to 2.94 Å [anticuboctahedron]", "Pd6": "2 As at 2.58 and 2.85 Å, 2 Cu at 2.66 and 2.78 Å and 8 Pd at 2.71 to 2.90 Å", "Pd7": "1 As at 2.54 Å, 1 Cu at 2.58 Å and 10 Pd at 2.70 to 2.94 Å", "Cu": "10 Pd at 2.58 to 2.93 Å and 2 As at 2.86 Å", "As": "10 Pd at 2.54 to 2.97 Å and 2 Cu at 2.86 Å"}, "lowest_mixture_of_other_formulas": [{"formula": "Pd", "share_of_atoms": 0.5}, {"formula": "Pd5As", "space_group": "C2/m", "share_of_atoms": 0.375, "formation_energy_eV_per_atom": -0.273, "structure_is_from": "the Materials Project"}, {"formula": "PdCu", "space_group": "Pm-3m", "share_of_atoms": 0.125, "formation_energy_eV_per_atom": -0.124, "structure_is_from": "the Materials Project"}], "energy_above_that_mixture_meV_per_atom": 51}, "notes_on_the_results": {"notes": ["No lower state came from starting with parallel or opposed spins. The first, coarse run had moments, which died in the relaxation."]}, "run_times": {"relaxation_and_ground_state": ["The learned potential PET-MAD, first guess at the structure, which DFT may not use (16 atoms): 8 s on 4 vCPUs (AMD EPYC).", "r²SCAN single point, 2 runs (16 atoms): 21 s (144 k-points, light settings) and 41 s (48 k-points, spin-polarised) on 4 vCPUs (Intel Xeon).", "r²SCAN single point, 22 runs (16 atoms): from 14 s to 56 s (both of those: 144 k-points, spin-polarised, light settings) on 16 vCPUs (Intel Xeon), summing to 13 min.", "r²SCAN relaxation, 2 runs (16 atoms, 180 k-points, spin-polarised, 7 steps): 96 s to 1.7 min each on 16 vCPUs (Intel Xeon).", "r²SCAN single point with band energies (16 atoms, 180 k-points, bands at 188 k-points): 58 s on 16 vCPUs (Intel Xeon).", "Together these used 4.7 vCPU-hours."]}}